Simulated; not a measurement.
{"formula": "CsPbCl3", "space_group": "Pm-3m", "property": "the elastic constants, and the bulk, shear and Young's moduli", "method": {"name": "small strains, starting from the crystal as relaxed in r²SCAN", "program": "VASP 6.6.1", "run_in": "r²SCAN", "as_run": ["VASP strained the relaxed crystal, in r²SCAN."], "in_general": "The cell is strained slightly along each independent direction, its atoms are relaxed, and the elastic constants are read from the stresses, in the ground state's own method and magnetic order. The moduli are Hill's means for a dense polycrystal at 0 K. They say how a perfect crystal gives at first, and nothing of when it yields or breaks. Our DFT code, VASP or ABINIT gives the forces and stresses, and our own scripts fit the constants to them. Outside our DFT code they also relax the atoms, and they correct VASP's stress for its cutoff."}, "notes": ["VASP strained the relaxed crystal, in r²SCAN."], "caution": "Some of these results are doubtful; see the notes after them.", "values": {"bulk_modulus_in_GPa": 25, "shear_modulus_in_GPa": 10, "Young's_modulus_in_GPa": 28}, "structure": {"cell": {"a": 5.674}, "sites": [["Cs", "1a", 0, 0, 0], ["Pb", "1b", 0.5, 0.5, 0.5], ["Cl", "3c", 0, 0.5, 0.5]], "relaxed_in": "r²SCAN", "starting_structure": "a calculated one from the Materials Project"}, "notes_on_the_results": {"notes": ["Elastic constants in GPa (atoms relaxed under strains of about 1%): C₁₁ = 57.5, C₁₂ = 8.3, C₄₄ = 5.4.", "A polycrystal, by Hill's mean: bulk modulus 24.7 GPa, shear modulus 10.5 GPa, Young's modulus 27.5 GPa, Poisson's ratio 0.31. The crystal is so anisotropic that the mean is only a rough guide, since Reuss's and Voigt's bounds put the shear modulus between 7.9 and 13.1 GPa."]}, "run_times": {"this_calculation": ["The learned potential PET-OMat, finite-difference Hessian to precondition DFT's relaxation, 2 runs (5 atoms): 1 s each on 4 vCPUs (AMD EPYC).", "VASP, r²SCAN relaxation in a fixed cell for the elastic constants, 2 runs (5 atoms, 5×5×5 k-mesh, 1 step): 43 to 52 s each on 16 vCPUs.", "Together these used 25 vCPU-minutes."]}}